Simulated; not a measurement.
{"formula": "CsAuUS3", "space_group": "Cmcm", "property": "band gap", "method": {"name": "HSE06, without phonons or spin–orbit coupling", "program": "dft", "known_error": "We have no test on such magnets, and in our tests on four magnetic dioxides of actinides HSE06 missed the measured gap by 0.3 eV on average."}, "notes": ["The least direct gap is taken within one spin.", "HSE06 with spin–orbit coupling isn't set up here for magnets.", "Spin–orbit coupling, which is left out, splits a partly filled f shell, and may change this gap markedly.", "Coordinates of k are in the reciprocal axes of the conventional cell.", "The remaining notes are on the crystal's structure and ground state.", "A partly filled 5f shell has several states in r²SCAN, and a calculation can end in one that is up to 0.1 eV per atom above the lowest, with another gap and another ranking of the magnetic orders.", "The ground state's moments on uranium are the spins alone, without the orbital moments that spin–orbit coupling brings. The real moments on uranium, and their order, may be quite different, or they may vanish.", "r²SCAN puts the filled 5f levels of uranium too high and the empty ones too low, so the real gap may be much wider than r²SCAN's.", "The ground state's two gaps alone don't show whether spin–orbit coupling has inverted the bands.", "r²SCAN+rVV10 can choose the wrong magnetic order, or give one to a crystal that really has none."], "caution": "The crystal's structure or ground state is in some doubt; see the notes after the results.", "values": {"band_gap_eV": 2.31, "gap_type": "indirect", "valence_top_at": "zone-boundary point k = (0.5, 0.5, 0)", "conduction_bottom_at": "zone-boundary point k = (0.5, 0.5, 0.5)", "least_direct_gap_eV": 2.35, "least_direct_gap_at": "zone-boundary point k = (0.5, 0.5, 0)", "band_gap_with_spin_orbit_eV": null}, "structure": {"cell": {"a": 4.07, "b": 15.323, "c": 10.399}, "sites": [["Cs", "4c", 0, 0.2594, 0.25], ["Au", "4c", 0, 0.5535, 0.25], ["U", "4a", 0, 0, 0], ["S", "4c", 0, 0.946, 0.25], ["S", "8f", 0, 0.381, 0.5392]], "relaxed_in": "r²SCAN+rVV10", "starting_structure": "a calculated one from the Open Quantum Materials Database"}, "ground_state": {"method": "r²SCAN+rVV10", "program": "dft", "energy_above_hull_meV_per_atom": 0, "band_gap_eV": 0.48, "band_gap_with_spin_orbit_eV": 0.31, "magnetic_order": "ferromagnetic", "kind_of_order_is_decided_in_this_method": false}, "notes_on_the_results": {"notes": ["Both edges belong to the majority spin.", "The remaining notes are on the crystal's structure and ground state.", "The magnetic order is undecided, since the lowest states are too close to rank with confidence.", "The magnetic order is in doubt, since the runs that ranked the orders may have filled the orbitals differently."]}, "run_times": {"this_property": ["HSE06 single point with band energies, 2 runs (12 atoms, 24 k-points, bands at 4 k-points, spin-polarised): 8.8 to 9.1 min each on 16 vCPUs (Intel Xeon).", "PBEsol+U single point, 2 runs (12 atoms, 10 k-points, spin-polarised): 18 to 42 s each on 4 vCPUs (Intel Xeon).", "PBEsol+U search for the lowest filling of the orbitals (12 atoms, 10 k-points, spin-polarised, light settings): 3.1 min on 4 vCPUs (Intel Xeon).", "Together these used 5.0 vCPU-hours."]}}